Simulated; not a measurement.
{"formula": "C17H13AgClN3O4S", "space_group": "P-1", "property": "relaxed structure and formation energy", "method": {"name": "r²SCAN+rVV10", "program": "dft", "known_error": "On molecular and organic crystals with hydrogen in our tests, none with a Hubbard U, it put 14 formation energies 0.1 eV per atom below their measured enthalpies, and made volumes 5% too small, on average. Its competing phases and elements may have used any of our builds. Put on one zero, their energies agreed within 0.13 meV per atom in nine of ten, but about one magnetic run in fifty ended in another state."}, "notes": ["The hull is built from a list of measured and predicted phases of these elements, in the same method. Most of those were relaxed by a learned potential and then loosely by DFT, which in a few left the potential's cell as it was.", "In our tests the cohesive energies of 22 transition metals missed by 0.4 eV per atom on average, and a compound carries its elements' errors in proportion.", "The formation energy leaves out zero-point energy, which matters with so much hydrogen, and in our tests those of compounds rich in N–H bonds lay 0.06 to 0.19 eV per atom below their measured enthalpies.", "An organic compound can lie far above the hull and still keep, since its bonds change only over high barriers.", "The groups are judged by their atoms' distances, and leave out bonds to metals.", "A label such as C1 counts that element's sites, in the structure's order.", "The formation energy is relative to fcc Ag, graphite, O₂ molecules, N₂ molecules, H₂ molecules, orthorhombic S₈ and Cl₂ molecules.", "Our list of phases has no other structure of this formula, so none was compared.", "r²SCAN+rVV10 puts Cu's and Ag's filled d levels too high, so such a compound's gap is typically 0.6 to 1.1 eV too narrow, and can close."], "structure": {"cell": {"a": 7.366, "b": 10.607, "c": 11.256, "alpha": 77.07, "beta": 71.21, "gamma": 77.96}, "sites": [["Ag", "2i", 0.0922, 0.0518, 0.0767], ["C", "2i", 0.0909, 0.0588, 0.6372], ["C", "2i", 0.154, 0.8348, 0.6898], ["C", "2i", 0.1813, 0.4266, 0.1796], ["C", "2i", 0.2043, 0.0557, 0.5129], ["C", "2i", 0.2074, 0.3846, 0.0658], ["C", "2i", 0.2474, 0.7287, 0.0334], ["C", "2i", 0.2672, 0.8228, 0.5671], ["C", "2i", 0.2932, 0.171, 0.8], ["C", "2i", 0.2971, 0.9357, 0.4756], ["C", "2i", 0.3412, 0.4256, 0.2213], ["C", "2i", 0.3926, 0.3388, 0.9958], ["C", "2i", 0.4094, 0.0304, 0.2449], ["C", "2i", 0.4247, 0.1757, 0.68], ["C", "2i", 0.4261, 0.9292, 0.346], ["C", "2i", 0.4466, 0.6669, 0.9626], ["C", "2i", 0.4582, 0.9751, 0.8735], ["C", "2i", 0.4741, 0.6206, 0.8509], ["O", "2i", 0.1106, 0.7322, 0.9886], ["O", "2i", 0.221, 0.3874, 0.4707], ["O", "2i", 0.2354, 0.7776, 0.129], ["O", "2i", 0.4816, 0.5109, 0.643], ["N", "2i", 0.0679, 0.9506, 0.7254], ["N", "2i", 0.1941, 0.6199, 0.3701], ["N", "2i", 0.3084, 0.0715, 0.8954], ["H", "2i", 0.0175, 0.1498, 0.67], ["H", "2i", 0.05, 0.6136, 0.4097], ["H", "2i", 0.0826, 0.386, 0.0341], ["H", "2i", 0.1302, 0.7504, 0.7641], ["H", "2i", 0.1686, 0.2462, 0.8225], ["H", "2i", 0.2246, 0.682, 0.2831], ["H", "2i", 0.2232, 0.1478, 0.4484], ["H", "2i", 0.2947, 0.1132, 0.2564], ["H", "2i", 0.3289, 0.726, 0.5445], ["H", "2i", 0.3503, 0.6188, 0.8201], ["H", "2i", 0.403, 0.2579, 0.6066], ["H", "2i", 0.4144, 0.3061, 0.907], ["H", "2i", 0.4695, 0.9001, 0.9544], ["S", "2i", 0.3237, 0.4773, 0.3654], ["Cl", "2i", 0.0529, 0.5203, 0.7349]], "relaxed_in": "r²SCAN+rVV10", "before_relaxation": {"source": "a measured one from the Crystallography Open Database", "space_group": "P-1", "cell": {"a": 7.468, "b": 10.841, "c": 11.346, "alpha": 77.04, "beta": 70.92, "gamma": 76.49}, "sites": [["Ag", "2i", 0.093, 0.057, 0.0781], ["C", "2i", 0.0892, 0.0533, 0.6389], ["C", "2i", 0.1544, 0.8323, 0.6853], ["C", "2i", 0.1819, 0.4261, 0.1781], ["C", "2i", 0.2051, 0.0516, 0.5153], ["C", "2i", 0.2091, 0.3838, 0.0654], ["C", "2i", 0.2458, 0.7284, 0.0343], ["C", "2i", 0.2683, 0.8223, 0.5632], ["C", "2i", 0.2891, 0.1705, 0.8011], ["C", "2i", 0.2997, 0.934, 0.4757], ["C", "2i", 0.3396, 0.4251, 0.2191], ["C", "2i", 0.3947, 0.3375, 0.9952], ["C", "2i", 0.4139, 0.0301, 0.247], ["C", "2i", 0.4193, 0.1753, 0.6813], ["C", "2i", 0.4306, 0.9291, 0.3459], ["C", "2i", 0.4462, 0.6668, 0.9639], ["C", "2i", 0.4543, 0.9753, 0.8707], ["C", "2i", 0.4758, 0.6205, 0.8528], ["O", "2i", 0.1122, 0.7312, 0.989], ["O", "2i", 0.2221, 0.3882, 0.4663], ["O", "2i", 0.2308, 0.7772, 0.1293], ["O", "2i", 0.4881, 0.5133, 0.6458], ["N", "2i", 0.0658, 0.946, 0.7239], ["N", "2i", 0.1879, 0.616, 0.3683], ["N", "2i", 0.3045, 0.0716, 0.895], ["H", "2i", 0.038, 0.125, 0.665], ["H", "2i", 0.064, 0.615, 0.401], ["H", "2i", 0.108, 0.387, 0.039], ["H", "2i", 0.136, 0.76, 0.747], ["H", "2i", 0.185, 0.238, 0.817], ["H", "2i", 0.214, 0.664, 0.307], ["H", "2i", 0.221, 0.124, 0.461], ["H", "2i", 0.316, 0.1, 0.257], ["H", "2i", 0.3235, 0.742, 0.5395], ["H", "2i", 0.375, 0.618, 0.825], ["H", "2i", 0.4, 0.248, 0.616], ["H", "2i", 0.418, 0.309, 0.914], ["H", "2i", 0.46, 0.912, 0.94], ["S", "2i", 0.3201, 0.4761, 0.3628], ["Cl", "2i", 0.0531, 0.5214, 0.7359]]}}, "values": {"formation_energy_eV_per_atom": -0.181, "energy_above_hull_meV_per_atom": 283, "cohesive_energy_eV_per_atom": 5.05, "band_gap_eV": 1.68, "gap_is_direct": false, "least_direct_gap_eV": 1.69, "density_g_per_cm3": 2.06, "volume_Å3_per_atom": 10.03, "magnetic_order": "none", "covalent_groups_of_non_metals_per_formula_unit": {"C10H8N2": 1, "C7H5ClNO4S": 1}, "dimensions_of_bonding": 1, "is_polar": false, "nearest_neighbours_Å": {"N–H": 1.02, "C–H": 1.08, "C–O": 1.25, "C–N": 1.34, "C–C": 1.38, "O–S": 1.44, "C–Cl": 1.73, "Ag–N": 2.14}, "neighbours": {"Ag": "2 N at 2.14 and 2.16 Å (165° apart), 2 O at 2.56 and 2.88 Å and 1 Ag at 3.00 Å [AgN₂O₂, with angles of 91, 92, 162 and 165°]", "C1, C2, C8 and C16": "1 H at 1.08 to 1.09 Å, 1 N at 1.34 Å and 1 C at 1.38 Å (N–C–C 122 to 123°)", "C3": "2 C at 1.39 and 1.40 Å (120° apart) and 1 Cl at 1.73 Å", "C4, C5, C7, C11, C12, C13 and C17": "1 H at 1.08 Å and 2 C at 1.38 to 1.40 Å (C–C–C 119 to 121°)", "C6": "2 O at 1.25 and 1.27 Å (126° apart) and 1 C at 1.52 Å", "C9, C14 and C15": "3 C at 1.39 to 1.52 Å", "C10": "2 C at 1.39 and 1.40 Å (119° apart) and 1 S at 1.78 Å", "O1": "1 C at 1.25 Å and 1 Ag at 2.56 Å (C–O–Ag 122°)", "O2 and O4": "1 S at 1.44 to 1.45 Å", "O3": "1 C at 1.27 Å and 1 Ag at 2.88 Å (C–O–Ag 107°)", "N1 and N3": "2 C at 1.34 Å (118° apart) and 1 Ag at 2.14 to 2.16 Å", "N2": "2 H at 1.02 and 1.04 Å (113° apart) and 1 S at 1.61 Å", "H1, H3, H4, H5, H7, H8, H9, H10, H11, H12 and H13": "1 C at 1.08 to 1.09 Å", "H2": "1 N at 1.02 Å, facing 1 O at 2.02 Å (N–H···O 164°)", "H6": "1 N at 1.04 Å, facing 1 O at 1.79 Å (N–H···O 168°)", "S": "2 O at 1.44 and 1.45 Å (119° apart), 1 N at 1.61 Å and 1 C at 1.78 Å", "Cl": "1 C at 1.73 Å"}, "shortest_distances_of_other_pairs_Å": {"Ag–C": 3.01}, "lowest_mixture_of_other_formulas": [{"formula": "C", "share_of_atoms": 0.412}, {"formula": "(NH4)2CO3·H2O", "space_group": "Pnma", "share_of_atoms": 0.212, "formation_energy_eV_per_atom": -0.855, "structure_is_from": "OQMD"}, {"formula": "(NH4)2SO4", "space_group": "Pna2_1", "share_of_atoms": 0.188, "formation_energy_eV_per_atom": -0.92, "structure_is_from": "the Materials Project"}, {"formula": "NH4Cl", "space_group": "P-43m", "share_of_atoms": 0.15, "formation_energy_eV_per_atom": -0.706, "structure_is_from": "the Materials Project"}, {"formula": "Ag2S", "space_group": "P2_1/c", "share_of_atoms": 0.037, "formation_energy_eV_per_atom": -0.107, "structure_is_from": "the Materials Project"}], "energy_above_that_mixture_meV_per_atom": 283}, "measured": ["Measured at 150 K: a = 7.468 Å, b = 10.841 Å, c = 11.346 Å, α = 77.04°, β = 70.92° and γ = 76.49° (Zhao et al., CrystEngComm, 2014; COD 7216445). The relaxed volume is 3.7% smaller. In the measured cell, the relaxed fractional coordinates put every atom but H within 0.08 Å of its measured place, and every H within 0.30 Å. A measured place of H is often rough, above all where it was found with X-rays, which hardly see H and put it too near the atom that it is bonded to."], "notes_on_the_results": {"notes": ["DFT reaches this structure both by itself and after a learned potential has taken the relaxation's first steps. No distortion of lower symmetry was looked for, except any that an order of spins or orbitals brings, so the crystal may be unstable against one.", "The strongest bonds, judged by their lengths, form chains, and the shortest contact between those is O–H at 1.79 Å. Between atoms other than H it is O–N at 2.81 Å.", "No moments survive from a start with parallel spins.", "The band gap is indirect, from a point near k = (0.33, 0.11, −0.33) to the zone-boundary point k = (0.5, 0.5, 0.5). The least direct gap lies at the zone-boundary point k = (0.5, 0.5, 0.5). Here k is in the reciprocal axes of the conventional cell."]}, "run_times": {"relaxation_and_ground_state": ["The learned potential PET-MAD, first guess at the structure, which DFT may not use (80 atoms): 68 s on 4 vCPUs (AMD EPYC).", "r²SCAN+rVV10 single point, 2 runs (80 atoms, 12 k-points, spin-polarised): 20 s each on 16 vCPUs (AMD EPYC).", "r²SCAN+rVV10 relaxation, 3 runs (80 atoms): from 37 s (12 k-points, 11 steps) to 54 s (12 k-points, 14 steps) on 16 vCPUs (AMD EPYC), summing to 2.2 min.", "r²SCAN+rVV10 single point with band energies, 2 runs (80 atoms, 12 k-points): 20 s (bands at 22 k-points) and 42 s (bands at 68 k-points) on 16 vCPUs (AMD EPYC).", "Together these used 67 vCPU-minutes."]}}